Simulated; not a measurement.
{"formula": "BaFe2OS2", "space_group": "Pmmn", "property": "altermagnetism and spin splitting", "method": {"name": "r²SCAN", "program": "dft", "known_error": "Its classing of a given order agreed with a second analysis for all 137 antiferromagnets in our tests, so it is as sure as the calculated order and structure."}, "notes": ["These values belong to the calculated collinear order, which may well not be the real one, and another order would have others.", "In the calculated order, spins are opposed in half of the Fe–Fe pairs at 2.82 Å and in all at 3.35 Å. The real crystal's pattern can be another.", "The remaining notes are on the crystal's structure and ground state.", "r²SCAN can choose the wrong magnetic order, or give one to a crystal that really has none.", "r²SCAN puts the magnetic metals Cr, Fe and Co too low in energy beside many of their compounds, so this crystal's energy above the hull may be too high."], "caution": "The crystal's structure or ground state is in some doubt; see the notes after the results.", "values": {"is_altermagnet": false, "largest_spin_moment_within_a_sphere_μB": 2.94, "best_other_order_less_best_altermagnet_meV_per_magnetic_atom": -23}, "measured": ["Measured: ordered moment 3.17 μB (for Fe, 1.8 K, neutron powder diffraction)."], "structure": {"origin_choice": 2, "cell": {"a": 3.956, "b": 9.447, "c": 6.528}, "sites": [["Ba", "2a", 0.25, 0.25, 0.011], ["Fe", "4e", 0.25, 0.5729, 0.3872], ["O", "2b", 0.25, 0.75, 0.2607], ["S", "4e", 0.25, 0.5405, 0.7374]], "relaxed_in": "r²SCAN", "starting_structure": "a calculated one from the Materials Project"}, "ground_state": {"method": "r²SCAN", "program": "dft", "energy_above_hull_meV_per_atom": 16, "magnetic_order": "antiferromagnetic"}, "notes_on_the_results": {"notes": ["It isn't an altermagnet, since a translation takes one spin's atoms to the other's, which makes the two spins' bands the same at every k-point. Of the orders that were searched, the best altermagnet lies 23 meV per Fe higher.", "The remaining notes are on the crystal's structure and ground state.", "In its magnetic order, a distortion strains the crystal by up to 0.8% and shifts atoms by up to 0.04 Å, which is averaged out in the structure that is given.", "Without a U, the gap in r²SCAN of a compound with moments on an open d shell can be several times too narrow."]}}